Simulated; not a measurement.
{"formula": "LiCdN", "space_group": "R3m", "property": "band gap", "method": {"name": "HSE06, without phonons or spin–orbit coupling", "program": "dft", "known_error": "In our tests HSE06 closed several narrow gaps, of up to 0.3 eV, and an optical one of 0.75 eV. A zero can also be false where the real crystal has a lower symmetry."}, "notes": ["The calculation keeps the crystal's symmetry, so it could miss a gap that needs orbitals or charges to order, or atoms to pair."], "values": {"band_gap_eV": 0.0}, "structure": {"cell": {"a": 2.984, "c": 33.967}, "sites": [["Li", "3a", 0, 0, 0], ["Li", "3a", 0, 0, 0.1041], ["Cd", "3a", 0, 0, 0.2587], ["Cd", "3a", 0, 0, 0.512], ["N", "3a", 0, 0, 0.7014], ["N", "3a", 0, 0, 0.7361]], "relaxed_in": "r²SCAN", "starting_structure": "a calculated one from the Open Quantum Materials Database"}, "ground_state": {"method": "r²SCAN", "program": "dft", "energy_above_hull_meV_per_atom": 45, "band_gap_eV": 0.0, "magnetic_order": "none"}, "run_times": {"this_property": ["HSE06 single point with band energies (6 atoms, 196 k-points, bands at 11 k-points): 25 s on 16 vCPUs (Intel Xeon)."]}}